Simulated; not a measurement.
{"step": "Rh(acac)(CO)2* → Rh(acac)(CO)* + CO*", "covered_by": "CH3*, 10 in the cell, or 6.4 a nm²", "abbreviations": {"acac": "acetylacetonate, C5H7O2"}, "face": "Rh(111)", "about": "Part of a network of reactions for the thermal atomic layer deposition of Rh on itself. The slab was cut from the crystal at rev-vdW-DF2's lattice (a = 3.811 Å), and is 6.6 Å thick, with its lowest 50% of atoms held. In rev-vdW-DF2's tests of this slab with Cl, CO and an adatom, a finer k-mesh than the energies' moved an energy of adsorption by up to 0.01 eV (0.6%), a wider cell (where the site was the same) by 0.04 eV (2.1%), and more held layers by 0.06 eV (3.0%), where the percentages are of those energies' mean size. The clean slab has no moment in rev-vdW-DF2, but r²SCAN+rVV10 has a magnetic state that is 3 meV an atom lower, which isn't used.", "method": "Plane-wave PAW DFT in our DFT code. rev-vdW-DF2 made the structures and vibrations, from starts that learned potentials proposed, and r²SCAN+rVV10, optB88-vdW and RPBE are single points on those structures. optB88-vdW is close kin to rev-vdW-DF2, so their agreement shows little. RPBE has no dispersion, so it binds large fragments too weakly, to the slab and to each other. A star marks what is adsorbed. Energies are electronic, with no zero-point energy unless they say so. PET-MAD ran with D3 dispersion. The slab is Rh100, with its lowest 50 atoms held, in a cell of 1.57 nm² by 25 Å, with a dipole correction. Its k-mesh is 2×2 shifted for structures and 3×3 for energies, which are extrapolated from a Gaussian smearing of 0.2 eV. Each energy had a search for lower electronic states. rev-vdW-DF2's also tested for a magnet, and the other methods have spin only where it found one. In a bond or a structure the slab's atoms are marked (s) and the layer's (l), and z is from the slab's highest atom under the layer alone. Atoms count as bonded within 1.22 times the sum of their covalent radii plus 0.1 Å, and hollows of different stacking aren't told apart. Wavenumbers are with the slab held still, so by the reduced mass the stretch of a bond to one of its atoms is too low, by up to about half where that atom is much the lighter. The layer is held still too, so the stretch of a heavy atom's bond to one of its light atoms can be several times too low. The layer's copies are spectators, and whatever the equation names is added to them. Every structure has that same count, which stay whole on the slab but are arranged anew, and its energy is taken against the layer alone, as its own search arranged it, which needn't be the lowest way. What is added can squeeze the spectators into the rest of a small cell, which can cost more than on a wide face at this coverage. Only a metal atom that is added, bare or in a complex, may bond to spectators, and not if one of its ligands is their like. Any other bond to one counts as another species, and so as another step. Whether such a layer would form, or last at a process's temperature, isn't tested here. Each reactant and product is at its lowest found, in a cell of its own with the whole layer. But Rh(acac)(CO)2* was sought by landing the free molecule, so a lower form may lie behind a barrier. A path may pass through such a form, and the values still count from the given one.", "the_layer_alone_in_rev-vdW-DF2": {"copies_by_their_bonds": {"C to 1 Rh": 5, "C to 3 Rh": 5}}, "search": "The learned potential PET-MAD began 18 scans and 40 guesses with the bonds half made, tried tops in 64 further arrangements of the spectators, and refined the lowest. DFT tried 3 of its lowest paths, and a lower one may exist. Moves between sites, of the spectators too, are taken to be faster than the step.", "known_errors": ["Against 15 barriers of small molecules on Ru, Rh, Ir and NiAl, derived from measurements (three are those of functionals that match molecular beams, one of them RPBE), the mean absolute error was 0.41 eV (46% of the mean size) in rev-vdW-DF2, 0.50 (55%) in r²SCAN+rVV10, 0.35 (39%) in optB88-vdW and 0.16 (18%) in RPBE. On average rev-vdW-DF2 put the 7 from the gas 0.56 eV (77%) too low, the 5 splittings on the surface 0.29 eV (31%) too low and the 3 recombinations 0.28 eV (22%) too high. In rev-vdW-DF2, 29 differences between them of over 0.2 eV (0.87 on average) were 58% off, and 86% had the right sign. So rev-vdW-DF2 missed our pass mark (0.2 eV and 25%, with differences under 50% off and 85% right in sign). RPBE met it. Trends between faces are barely tested. No measured case had a halogen, a precursor or a large ligand, or was on Mo or a silicide.", "In all 26 whole reactions that were checked against tabulated enthalpies (of metal halides, carbonyls and RuO₄), all four methods put the way from the gaseous precursor to the film too far uphill, by a mean 1.6 to 1.9 eV a molecule (47% to 57% of the mean size). Their spread doesn't show this error, and how it's shared among the steps is unknown.", "That check is of clean faces. Among spectators only two values were checked, water's binding among O on Ru and CO's barrier to burning among O on Rh (with 0.44 of a layer, against the measured 0.5), and the mean absolute error was 0.18 eV (20% of the mean size) in rev-vdW-DF2, 0.33 (37%) in r²SCAN+rVV10, 0.18 (21%) in optB88-vdW and 0.27 (30%) in RPBE. These are too few for a pass.", "A lower arrangement may exist. A fragment that is no step's reactant has seldom had such a start.", "Of 161 random states and tops on covered faces, a search twice as long from another seed found one lower by over 0.1 eV for 29 (18%), by 1.12 eV at most, and only a higher one for 25. It found one for 1 of the 2 that had none.", "In 14 random cases with no spin in the narrower cells, VASP's r²SCAN+rVV10 gave the saddles' heights over their two ends within 0.008 eV of this program's on average (1.0% of their mean size), and 0.04 eV at worst."], "outcome": "The top is a saddle that was converged on DFT's forces, with a negative curvature along its mode. DFT relaxations from its two sides gave the structures before and after it. Those could stop at 0.05 eV/Å, so either may be a shelf and no true minimum.", "top_above_the_reactants_eV": {"covered": {"rev-vdW-DF2": 0.18, "r²SCAN+rVV10": 0.21, "optB88-vdW": 0.15, "RPBE": 0.2, "range": "0.06 eV, 32% of their mean size (0.06 eV without RPBE)"}, "clean": {"rev-vdW-DF2": 0.24, "r²SCAN+rVV10": 0.23, "optB88-vdW": 0.25, "RPBE": 0.24}}, "top_above_the_free_molecule_eV": {"covered": {"rev-vdW-DF2": -2.34, "r²SCAN+rVV10": -2.7, "optB88-vdW": -2.65, "RPBE": -0.04, "range": "2.66 eV, 138% of their mean size (0.36 eV without RPBE)", "signs": "agree"}, "clean": {"rev-vdW-DF2": -3.03, "r²SCAN+rVV10": -3.71, "optB88-vdW": -3.02, "RPBE": -0.44}}, "rise_of_the_top_from_the_clean_face_eV": {"rev-vdW-DF2": 0.69, "r²SCAN+rVV10": 1.02, "optB88-vdW": 0.37, "RPBE": 0.4, "range": "0.65 eV, 105% of their mean size (0.65 eV without RPBE)", "signs": "agree"}, "rates": {"about": "By transition-state theory, at kT/h over the highest in free energy of the top and the two sides, with no tunnelling, diffusion or count of equivalent paths. Where two fragments meet, a constant is per site, and is to be multiplied by both coverages. The adsorbate's atoms vibrate harmonically on a rigid slab, with imaginary modes and those under 50 cm⁻¹ raised to that, which understates the entropy of what is loosely bound. They leave out the layer's own vibrations and the entropy of its arrangements. The products apart have no energy here, so no rise to them is counted.", "°C": [200, 300, 400], "forward": {"rev-vdW-DF2_zero_point_change_to_the_top_eV": -0.03, "rev-vdW-DF2_prefactor_over_the_top_at_300_°C_per_s": "4.1e+12", "log10_rate_constant_per_s": {"rev-vdW-DF2": [11.0, 11.3, 11.6], "r²SCAN+rVV10": [10.7, 11.1, 11.3], "optB88-vdW": [11.3, 11.6, 11.7], "RPBE": [10.8, 11.1, 11.4], "range": [0.6, 0.5, 0.4], "range_without_RPBE": [0.6, 0.5, 0.4]}}, "from_the_gas": {"about": "Of an ideal gas that is trapped at every collision, and then either leaves or takes this step, on 15 sites a nm². It assumes a free way to where the path begins, which may be a ready hole in the layer, so the real chance may be orders of magnitude lower.", "collisions_per_site_and_s_at_10_Pa": [5000.0, 4600.0, 4200.0], "log10_chance_per_collision_if_the_way_in_is_free": {"rev-vdW-DF2": [0.0, 0.0, 0.0], "r²SCAN+rVV10": [0.0, 0.0, 0.0], "optB88-vdW": [0.0, 0.0, 0.0], "RPBE": [-6.2, -6.1, -6.1], "range": [6.2, 6.1, 6.1], "range_without_RPBE": [0.0, 0.0, 0.0]}}}, "in_rev-vdW-DF2": {"apart": {"Rh(acac)(CO)2*": "Rh to 3 Rh; C to 1 Rh (×2)"}, "along_the_path": {"before": {"eV_against_the_top_on_the_structures_mesh": -0.19, "parting_Rh1–C18_Å": 2.02, "bonded": "Rh to 3 Rh; C to 1 Rh (×2)"}, "top": {"eV_against_the_top_on_the_structures_mesh": 0.0, "parting_Rh1–C18_Å": 2.21, "bonded": "Rh to 3 Rh; C to 1 Rh; C to 2 Rh"}, "after": {"eV_against_the_top_on_the_structures_mesh": -0.22, "parting_Rh1–C18_Å": 3.08, "bonded": "Rh to 3 Rh; C to 1 Rh; C to 3 Rh"}}, "at_the_top": {"bonds_to_the_slab_Å": {"Rh1–Rh(s)": [2.64, 2.66, 2.71], "C16–Rh(s)": [1.94], "C18–Rh(s)": [2.0, 2.25]}, "own_bonds_Å": {"C2–C6": 1.51, "Rh1–O7": 2.08, "C6–O7": 1.28, "C6–C8": 1.4, "C8–C10": 1.4, "C10–C11": 1.51, "Rh1–O15": 2.05, "C10–O15": 1.29, "Rh1–C16": 2.0, "C16–O17": 1.19, "Rh1–C18": 2.21, "C18–O19": 1.2}, "bader_charge_e": -0.54, "bader_charges_e": {"Rh1": 0.62, "C2": 0.02, "C6": 0.76, "O7": -1.08, "C8": -0.04, "C10": 0.74, "C11": 0.02, "O15": -1.08, "C16": 0.82, "O17": -1.11, "C18": 0.71, "O19": -1.09}, "work_function_eV": {"the_layer_alone": 4.37, "with_it": 4.31}, "wavenumbers_cm-1": "30i 52 54 63 77 90 93 105 109 126 155 163 168 192 225 249 252 260 270 315 406 412 415 426 454 507 535 583 646 663 772 929 932 1001 1008 1014 1016 1183 1255 1343 1345 1376 1414 1418 1426 1439 1510 1533 1682 1768 2946 2949 3006 3008 3052 3052 3115", "to_the_nearest_spectators_Å": ["O7–H(l) 2.28", "O15–H(l) 2.30", "O15–H(l) 2.31"], "structure_Å": "Rh1 0.00 0.00 2.11; C2 -3.03 -0.50 5.22; H3 -2.89 -1.59 5.29; H4 -3.15 -0.08 6.23; H5 -3.95 -0.32 4.65; C6 -1.86 0.11 4.49; O7 -1.55 -0.50 3.41; C8 -1.25 1.26 4.99; H9 -1.61 1.65 5.94; C10 -0.24 1.99 4.35; C11 0.29 3.25 4.98; H12 0.00 4.12 4.38; H13 1.39 3.22 4.99; H14 -0.08 3.38 6.01; O15 0.30 1.70 3.22; C16 0.04 -1.99 1.89; O17 0.11 -2.83 2.72; C18 2.16 -0.01 1.63; O19 2.83 0.17 2.61; Rh(s) -0.04 -1.61 0.00; Rh(s) -1.33 0.78 -0.12; Rh(s) 1.36 0.77 -0.02; Rh(s) 2.71 -1.56 0.10; H(l) -3.16 -1.23 1.98; H(l) 2.23 2.72 2.50; H(l) 0.03 3.61 1.95"}}, "doubts": ["The barrier to getting through the layer from the gas has no estimate here, and may be what limits this step."], "run_times": ["a search for a fragment's layers with the learned potential PET-MAD (200 atoms): 8,396 s on 16 vCPUs (Intel Xeon).", "anneals by molecular dynamics, and relaxations with a learned potential, and not DFT (140 atoms): 121 s on one shared H100.", "relaxations with a learned potential, and not DFT (140 atoms): 2 s on one shared H100.", "rev-vdW-DF2 relaxation of a slab in our DFT code, 4 runs (140 atoms): 254 to 382 s each on 16 vCPUs (Intel Xeon).", "rev-vdW-DF2 single point on a slab in our DFT code, with a search for lower electronic states, 4 runs (140 to 159 atoms): 83 to 1,740 s each on 16 vCPUs (AMD EPYC, Intel Xeon).", "a search for a fragment's poses with the learned potential PET-MAD (119 atoms): 940 s on 16 vCPUs (AMD EPYC).", "a search for a step's saddles with the learned potential PET-MAD, 2 runs (119 to 159 atoms): 701 to 2,402 s each on 16 vCPUs (AMD EPYC).", "a search for a fragment's poses among spectators with the learned potential PET-MAD (159 atoms): 2,732 s on 16 vCPUs (Intel Xeon).", "rev-vdW-DF2 search for a saddle and its ends in our DFT code, with the learned potential PET-MAD choosing the steps (159 atoms): 2,072 s on 16 vCPUs (AMD EPYC).", "r²SCAN+rVV10 single point on a slab in our DFT code, with a search for lower electronic states, 2 runs (140 to 159 atoms): 554 to 771 s each on 16 vCPUs (AMD EPYC, Intel Xeon).", "optB88-vdW single point on a slab in our DFT code, with a search for lower electronic states, 2 runs (140 to 159 atoms): 125 to 144 s each on 16 vCPUs (AMD EPYC).", "RPBE single point on a slab in our DFT code, with a search for lower electronic states, 2 runs (140 to 159 atoms): 151 to 363 s each on 16 vCPUs (AMD EPYC, Intel Xeon).", "rev-vdW-DF2 force constants of an adsorbate by finite differences in our DFT code, 4 runs (159 atoms): 1,570 to 3,602 s each on 16 vCPUs (Intel Xeon)."]}